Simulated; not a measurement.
{"series": "Rh(CH2CHCH2)3* + O* → Rh(CH2CHCH2)2* + CH2CHCH2O* on Rh(111)", "what_changes": "the layer that covers the face", "about": "These values are gathered from the members' own records, and the series may have further members that aren't given here. A pair of members is compared in the methods that have both. The methods disagree on it if two put it in opposite orders, each by more than any stated margin, and it's otherwise too close to tell if one is within that margin. Signs are counted likewise. A percentage is null where the mean size is within the margin. Agreement between methods doesn't show that they're right.", "quantities": [{"quantity": "the top above the reactants, in eV", "methods_and_checks": ["Plane-wave PAW DFT. rev-vdW-DF2 made the structures and vibrations, from starts that learned potentials proposed, and r²SCAN+rVV10, optB88-vdW and RPBE are single points on those structures. optB88-vdW is close kin to rev-vdW-DF2, so their agreement shows little. RPBE has no dispersion, so it binds large fragments too weakly, to the slab and to each other. A star marks what is adsorbed. Energies are electronic, with no zero-point energy unless they say so. PET-MAD ran with D3 dispersion. A covered cell keeps its whole layer, and no barrier to getting through that is counted. Against 15 barriers of small molecules on Ru, Rh, Ir and NiAl, derived from measurements (three are those of functionals that match molecular beams, one of them RPBE), the mean absolute error was 0.41 eV (46% of the mean size) in rev-vdW-DF2, 0.50 (55%) in r²SCAN+rVV10, 0.35 (39%) in optB88-vdW and 0.16 (18%) in RPBE. On average rev-vdW-DF2 put the 7 from the gas 0.56 eV (77%) too low, the 5 splittings on the surface 0.29 eV (31%) too low and the 3 recombinations 0.28 eV (22%) too high. In rev-vdW-DF2, 29 differences between them of over 0.2 eV (0.87 on average) were 58% off, and 86% had the right sign. So rev-vdW-DF2 missed our pass mark (0.2 eV and 25%, with differences under 50% off and 85% right in sign). RPBE met it. Trends between faces are barely tested. No measured case had a halogen, a precursor or a large ligand, or was on Mo or a silicide. That check is of clean faces. Among spectators only two values were checked, water's binding among O on Ru and CO's barrier to burning among O on Rh (with 0.44 of a layer, against the measured 0.5), and the mean absolute error was 0.18 eV (20% of the mean size) in rev-vdW-DF2, 0.33 (37%) in r²SCAN+rVV10, 0.18 (21%) in optB88-vdW and 0.27 (30%) in RPBE. These are too few for a pass."], "members": [{"member": "none", "rev-vdW-DF2": 1.43, "r²SCAN+rVV10": 1.58, "optB88-vdW": 1.31, "RPBE": 1.15}, {"member": "O*, 16 in the cell, or 10.2 a nm²", "note": "On the lowest proposed path DFT couldn't converge this step's saddle, so the barrier is only an estimate, which may be too high or too low. Its own record lists doubts.", "rev-vdW-DF2": 1.18, "r²SCAN+rVV10": 1.27, "optB88-vdW": 1.08, "RPBE": 1.01}], "agreement": {"margin": 0.05, "all methods but RPBE": {"on_each_member's_sign": {"agree": 2, "disagree": 0}, "on_each_pair's_order": {"agree": 1, "disagree": 0}}, "all methods": {"on_each_member's_sign": {"agree": 2, "disagree": 0}, "on_each_pair's_order": {"agree": 1, "disagree": 0}}, "r²SCAN+rVV10 against rev-vdW-DF2": {"on_each_member's_sign": {"agree": 2, "disagree": 0}, "on_each_pair's_order": {"agree": 1, "disagree": 0}, "mean_difference": 0.12, "mean_absolute_difference_as_percent_of_the_mean_size": 9.2, "mean_absolute_difference_in_changes_between_members_as_percent_of_their_mean_size": 24.0}, "optB88-vdW against rev-vdW-DF2": {"on_each_member's_sign": {"agree": 2, "disagree": 0}, "on_each_pair's_order": {"agree": 1, "disagree": 0}, "mean_difference": -0.11, "mean_absolute_difference_as_percent_of_the_mean_size": 8.4, "mean_absolute_difference_in_changes_between_members_as_percent_of_their_mean_size": 8.0}, "RPBE against rev-vdW-DF2": {"on_each_member's_sign": {"agree": 2, "disagree": 0}, "on_each_pair's_order": {"agree": 1, "disagree": 0}, "mean_difference": -0.225, "mean_absolute_difference_as_percent_of_the_mean_size": 17.2, "mean_absolute_difference_in_changes_between_members_as_percent_of_their_mean_size": 44.0}}}]}